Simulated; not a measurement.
{"reaction": "GeI3 → GeI2 + I", "what": "Loss of I from germanium triiodide as a radical, in the gas", "about": "Each species is calculated as one uncharged molecule in vacuum, in its lowest form found, whatever its form in a real solid, liquid or vapour. Molecules are chosen to fill series, and some have never been made.", "series": ["Loss of I from MI3 as a radical, in the gas", "Loss of X from GeX3 as a radical, in the gas", "Loss of I from GeIₙ as a radical, in the gas"], "method": {"program": "The DFT code, in Gaussian basis sets, with all electrons and scalar relativity (X2C).", "structures": "Shapes, conformers and spins were searched with the learned potential OrbMol-v2. The lowest few of each spin were then relaxed in PBE0-D3(BJ), which also gave the harmonic vibrations. That used x2c-TZVPPall on C and H, and the energies' basis on other atoms.", "energies": "Single points on those structures, each with a search for lower electronic states, in x2c-TZVPPall (quadruple zeta from K on) with added diffuse functions, and with no counterpoise correction. Open shells are unrestricted, and so is a singlet where that lowers it. Each species has the spin that is lowest in ωB97M-V, which is the main method. ωB97M(2) is a double hybrid.", "CCSD(T)": "On restricted Hartree–Fock orbitals, in x2c-TZVPPall, plus MP2's change on going to x2c-QZVPPall with added diffuse functions. Hf to Hg instead have cc-pwCVTZ-PP and cc-pwCVQZ-PP, with core potentials. The valence is correlated, with any shells just under it, and the rest is frozen. It isn't extrapolated to a complete basis.", "thermal_terms": "An ideal gas at 1 bar, of rigid rotors with PBE0-D3(BJ)'s unscaled harmonic vibrations. The entropy of modes under about 100 cm⁻¹ is damped by Grimme's formula. Only one conformer counts, so entropies and free energies of floppy molecules are rough. All the methods share these terms, and the spin–orbit shift.", "charges_and_bond_orders": "Intrinsic charges and spin populations come from the DFT code's own form of intrinsic atomic orbitals, and bond orders are Wiberg–Mayer indices in similar orbitals.", "spin_orbit_coupling": "Its shift is that of self-consistent two-component PBE0, in a triple-zeta basis with spin–orbit core potentials on heavy atoms. A light degenerate radical has its first-order lowering instead, and a free F, Cl or Br atom has its hydride's shift plus that lowering (an atom's from the DFT code's built-in PBE atom)."}, "check_against_measurements": "On 36 measured main-group bond enthalpies (nearly all to H, halogens or alkyls, and none of them to Ga or In), ωB97M-V is off by a mean of 10 kJ/mol (3.1%), and passes the marks that were set beforehand. Its changes between like molecules are 18% off, and 40 of the 40 clear ones have the right sign. The other methods' mean errors are PBE0-D3(BJ) 4.7% on 39, r²SCAN-D4 5.4% on 39, ωB97M(2) 3.3%, CCSD(T) 3.3% on 38. Cases that the two ωB97M functionals were probably fitted to don't count for those.", "check_of_the_search": "Of 139 random reactions that were searched again, with 2.5 times the effort and other random starts, 0 of 263 species and 2 of 32 saddles came out over 4 kJ/mol lower. The largest fall in a barrier was 41 kJ/mol (13%). The reaction enthalpies moved by a mean of 0.1 kJ/mol (0.04%). That leaves out 1 whose repeat hadn't ended.", "products_less_reactants": {"enthalpy_at_298_K_kJ_per_mol": {"ωB97M-V": 89.9, "PBE0-D3(BJ)": 114.8, "r²SCAN-D4": 117.6, "ωB97M(2)": 99.6, "CCSD(T)": 92.5}, "agreement": "The 5 values agree on its sign. They span 28 kJ/mol, or 31% of ωB97M-V's.", "its_parts_kJ_per_mol": {"ωB97M-V electronic energy": 118.9, "spin–orbit shift": -27.5, "PBE0-D3(BJ) zero-point energy": -2.1, "heating to 298 K": 0.5}, "PBE0-D3(BJ)_entropy_at_298_K_J_per_mol_K": 125, "ωB97M-V_Gibbs_energy_at_1_bar_kJ_per_mol": {"298 K": 53, "500 K": 26, "700 K": -1}, "D3(BJ)_dispersion's_part_of_PBE0's_value_kJ_per_mol": 9.4}, "the_broken_bond_in_PBE0-D3(BJ)": {"ligand": "I", "distances_Å": {"Ge–I": 2.536}, "bond_order": 1.02, "relaxed_force_constant_N_per_m": 142, "ligand's_intrinsic_charge_e": -0.09, "ligand's_Bader_charge_e": -0.28, "electronic_energy_to_part_the_unrelaxed_fragments_kJ_per_mol": 147, "their_relaxation_afterwards_kJ_per_mol": {"the rest": -4, "the ligand": 0}}, "ceilings_on_the_rate": {"method": "A rough ceiling, as no path was searched: the equilibrium constant, times the rate at which the two products would rejoin if every collision of hard spheres 5 Å across did so, and at most kT/h. A barrier to rejoining, a change of spin or the need to line up makes the real rate lower, perhaps by powers of ten. It's the forward rate alone, in the high-pressure limit, so a small molecule at a reactor's pressure can be far slower, and a surface far faster. The rates aren't checked against measurements, and an error of 10 kJ/mol changes one 8-fold at 300 °C. The methods share their entropies, whose error can be tenfold too, and isn't in the spread.", "200 °C": {"log10_of_the_rate_per_s": {"ωB97M-V": 6.4, "PBE0-D3(BJ)": 3.6, "r²SCAN-D4": 3.3, "ωB97M(2)": 5.3, "CCSD(T)": 6.1}, "spread_across_methods_in_powers_of_ten": 3.0, "in_ωB97M-V": {"set_by": "the products' parting", "ΔH_kJ_per_mol": 89, "log10_of_the_prefactor_of_exp(−ΔH/RT)_per_s": 16.2}}, "300 °C": {"log10_of_the_rate_per_s": {"ωB97M-V": 8.1, "PBE0-D3(BJ)": 5.8, "r²SCAN-D4": 5.6, "ωB97M(2)": 7.2, "CCSD(T)": 7.9}, "spread_across_methods_in_powers_of_ten": 2.5, "in_ωB97M-V": {"set_by": "the products' parting", "ΔH_kJ_per_mol": 89, "log10_of_the_prefactor_of_exp(−ΔH/RT)_per_s": 16.2}}, "400 °C": {"log10_of_the_rate_per_s": {"ωB97M-V": 9.3, "PBE0-D3(BJ)": 7.4, "r²SCAN-D4": 7.2, "ωB97M(2)": 8.6, "CCSD(T)": 9.1}, "spread_across_methods_in_powers_of_ten": 2.1, "in_ωB97M-V": {"set_by": "the products' parting", "ΔH_kJ_per_mol": 89, "log10_of_the_prefactor_of_exp(−ΔH/RT)_per_s": 16.2}}}, "species": [{"species": "GeI3", "name": "germanium triiodide", "formula": "GeI3", "spin": "doublet", "⟨S²⟩_in_ωB97M-V": 0.76, "starts_relaxed": {"by the learned potential": 16, "by DFT, until clearly higher": 3}, "in_PBE0-D3(BJ)": {"bonds_to_the_centre": [{"ligand": "I", "count": 3, "distances_Å": {"Ge–I": 2.536}, "bond_order": 1.02, "relaxed_force_constant_N_per_m": 142, "ligand's_intrinsic_charge_e": -0.09}], "angles_degrees": {"I–Ge–I": [110]}, "centre's_charge_e": {"intrinsic": 0.27, "Bader": 0.84}, "centre's_intrinsic_spin_population": 0.46, "dipole_moment_D": 0.52, "highest_filled_level_eV": -6.84, "orbital_gap_eV": 2.23, "zero_point_energy_kJ_per_mol": 5.3, "entropy_at_298_K_J_per_mol_K": 388, "strongest_harmonic_infrared_bands_[cm⁻¹,km/mol]": [[186, 1], [251, 89]], "atoms_Å": "Ge 0.000 0.000 0.000; I 2.070 1.246 0.770; I -1.259 1.374 -1.720; I 0.647 -2.244 -0.986"}}, {"species": "GeI2", "name": "germanium diiodide", "formula": "GeI2", "spin": "singlet", "spins_tried": ["singlet", "triplet"], "starts_relaxed": {"by the learned potential": 14, "by DFT, until clearly higher": 6}, "in_PBE0-D3(BJ)": {"bonds_to_the_centre": [{"ligand": "I", "count": 2, "distances_Å": {"Ge–I": 2.554}, "bond_order": 1.19, "relaxed_force_constant_N_per_m": 145, "ligand's_intrinsic_charge_e": -0.14}], "angles_degrees": {"I–Ge–I": [102]}, "centre's_charge_e": {"intrinsic": 0.28, "Bader": 0.77}, "dipole_moment_D": 1.55, "highest_filled_level_eV": -7.33, "orbital_gap_eV": 4.0, "zero_point_energy_kJ_per_mol": 3.2, "entropy_at_298_K_J_per_mol_K": 332, "strongest_harmonic_infrared_bands_[cm⁻¹,km/mol]": [[232, 80]], "atoms_Å": "Ge 0.000 0.000 0.000; I -2.335 -0.935 0.442; I 1.006 -1.765 -1.548"}}, {"species": "I", "name": "iodine atom", "formula": "I", "smiles": "[I]", "spin": "doublet", "⟨S²⟩_in_ωB97M-V": 0.753}], "run_times": ["search over shapes, conformers and spins, with the learned potential OrbMol-v2, 2 runs (3 to 4 atoms): 13 to 15 s each on 4 vCPUs (AMD EPYC).", "PBE0-D3(BJ) relaxations and vibrations, in the DFT code, 3 runs (1 to 4 atoms): 6 to 963 s each on 4 vCPUs (AMD EPYC).", "single points in four functionals, with PBE0's charges and bond orders, in the DFT code, 3 runs (1 to 4 atoms): 7 to 139 s each on 4 vCPUs (AMD EPYC).", "PBE0 single points without and with spin–orbit coupling, in the DFT code, 3 runs (1 to 4 atoms): 4 to 52 s each on 4 vCPUs (AMD EPYC).", "CCSD(T) in a triple-zeta basis, and MP2 in a quadruple-zeta one, in the DFT code (4 atoms): 218 s on 16 vCPUs (AMD EPYC).", "CCSD(T) in a triple-zeta basis, and MP2 in a quadruple-zeta one, in the DFT code (3 atoms): 15 s on 8 vCPUs (AMD EPYC).", "CCSD(T) in a triple-zeta basis, and MP2 in a quadruple-zeta one, in the DFT code (1 atoms): 5 s on 4 vCPUs (AMD EPYC).", "PBE0-D3(BJ) single points of the two unrelaxed fragments, in the DFT code (3 atoms): 26 s on 4 vCPUs (AMD EPYC)."]}